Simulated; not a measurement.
{"material": "amorphous As₃₇Ge₃₁S₃₂", "nominal_atomic_percent": {"As": 37.0, "Ge": 31.0, "S": 32.0}, "how_its_cells_were_made": "A learned potential (a NEP) cooled 6 melts of about 100 atoms (starting temperature 1200 K) at 0.7 K/ps, under 0.3 GPa, and another, PET-MAD, annealed them. VASP, in r²SCAN+rVV10 without spin, then relaxed each glass's atoms and volume at 0 K. The melts were cooled under a load, which was chosen to bring six trial glasses near their measured densities. So fast a quench leaves more disorder than a real glass has, and the composition may really crystallise or unmix.", "cells": 6, "density": {"method": "The volume that VASP's r²SCAN+rVV10 gave after the learned potential's quench.", "known_error": "It was about 4% under the measured density in 32 chalcogenide glasses and films.", "g_per_cm3": 4.01}, "thermal_conductivity": {"method": "Calculated by the harmonic theory of Allen and Feldman, in r²SCAN+rVV10 without spin, by our plane-wave PAW DFT code. That relaxed each cell's atoms again at its volume, to 0.003 eV/Å, and found its force constants by perturbation theory, at 300 eV and Γ. They were interpolated to 4×4×4 wavevectors, with the long-ranged forces of the Born charges. Those forces are left out in cells 3 and 4, and the levels there are smeared by 0.05 eV. A mode's diffusivity sums its couplings to the others by the heat flux, and we gave that sum's delta function a Gaussian's standard deviation of 0.53 to 0.59 meV, which is four spacings of the lower half of the modes. The modes have Bose–Einstein statistics, and the structure is frozen at every temperature. Anharmonicity, the long free paths of sound waves, any electrons' heat and a film's interfaces are left out.", "known_error": "It usually reads low, and it failed its check on changes. For about 35 chalcogenide glasses and films at room temperature, it gave a median of about 0.75 of the measured value, and 0.6 to 1.15 for eight in ten. Most bulk selenides read about 0.7, as did Ge₂Sb₂Te₅, the best-measured film, while one laboratory's films and two Te-rich glasses mostly read high. It followed the changes among bulk Ge–Ga–Se glasses, but among like tellurides it did worse than assuming none. Other temperatures are unchecked, and many such glasses soften or crystallise below 600 K.", "numerical_tests": "In tests on about ten chalcogenide cells, another k-point moved the value at 300 K by up to 4%, and the recommended 500 eV by about 1% at most. Leaving out the Born charges' forces lowered it by 2 to 6%. VASP's force constants, with our own sum, gave 7% more in one cell. Twice the atoms moved GeSe₂'s by −1 ± 3%.", "at_300_k_w_per_m_k": 0.21, "its_standard_error_over_the_cells": 0.005, "by_cell_at_300_k_w_per_m_k": {"1": 0.221, "2": 0.219, "3": 0.209, "4": 0.19, "5": 0.218, "6": 0.204}, "thermal_diffusivity_at_300_k_mm2_per_s": 0.138, "by_temperature_w_per_m_k": {"100 K": 0.18, "150 K": 0.196, "200 K": 0.204, "250 K": 0.208, "300 K": 0.21, "400 K": 0.212, "500 K": 0.213, "600 K": 0.214}, "notes_on_the_results": {"cautions": ["Cell 4: Its response to a field was very uneven, or off by over 10% by the program's estimate, so it was run again without the field."]}}, "minimum_thermal_conductivity": {"method": "Cahill and Pohl's formula, for comparison, with the speeds of sound from Voigt's averages of VASP's r²SCAN+rVV10 elastic constants. For those a learned potential proposed how the ions follow a strain.", "known_error": "It reads high. For about 35 chalcogenides, the value at 300 K was a median 1.3 times the measured one, and 1.1 to 2.1 for eight in ten. Such cells' Young's moduli average about 14% under the measured ones, so the speeds are probably a little low.", "longitudinal_and_transverse_speeds_km_per_s": [3.19, 1.81], "at_300_k_w_per_m_k": 0.43, "at_high_temperature_w_per_m_k": 0.44}, "thermodynamics": {"method": "Our harmonic sums over the same r²SCAN+rVV10 modes of our DFT code, at constant volume.", "known_error": "They weren't checked against measurements. They leave out anharmonicity, expansion, the glass transition and the configurational entropy.", "heat_capacity_j_per_g_k": {"100 K": 0.243, "150 K": 0.309, "200 K": 0.346, "250 K": 0.367, "300 K": 0.379, "400 K": 0.393, "500 K": 0.4, "600 K": 0.403}, "vibrational_entropy_at_300_k_j_per_k_and_mole_of_atoms": 34.0, "zero_point_energy_mev_per_atom": 34.7}, "vibrations": {"method": "Our sums over the same harmonic r²SCAN+rVV10 modes and Allen–Feldman diffusivities of our DFT code, with the cells pooled. A participation ratio is 1 where all atoms share a mode's energy equally.", "known_error": "They weren't checked against measurements. In four cells of various glasses, VASP's wavenumbers agreed within about 5 cm⁻¹ (root mean square). So small a cell describes the lowest band poorly, and overstates a localised mode's participation ratio.", "columns": ["per cent of the modes", "their mean diffusivity in mm²/s", "per cent of the conductivity at 300 K", "their mean participation ratio at Γ", "per cent of the infrared intensity at Γ, by the Born charges of cells 1, 2, 5 and 6"], "by_wavenumber_per_cm": {"0 to 50": [7.8, 0.465, 28.6, 0.45, 0.9], "50 to 100": [19.1, 0.258, 38.4, 0.49, 3.9], "100 to 150": [18.3, 0.145, 20.4, 0.41, 7.9], "150 to 200": [10.9, 0.056, 4.6, 0.23, 7.3], "200 to 250": [16.6, 0.034, 4.1, 0.18, 8.9], "250 to 300": [8.6, 0.02, 1.2, 0.1, 12.0], "300 to 350": [7.7, 0.024, 1.2, 0.07, 27.8], "350 to 400": [9.5, 0.026, 1.5, 0.09, 28.0], "400 to 450": [1.5, 0.01, 0.1, 0.05, 3.3]}}, "dielectric_response": {"method": "Perturbation theory in r²SCAN+rVV10 by our DFT code, on one shifted k-point, with the ions' part from the harmonic modes at Γ. One soft mode can dominate that part in a cell, so these are medians over cells 1, 2, 5 and 6.", "known_error": "These weren't checked against measurements, and defect levels in a quenched cell's gap can inflate them. In 99 chalcogenide cells the electronic constant was a median 6% above that of a method in VASP, and the static one 9%. In cells 1, 2, 5 and 6, the program warned that the k-points may be too few for this response.", "electronic_dielectric_constant": 10.1, "static_dielectric_constant": 15.5, "mean_born_charges_e": {"As": -0.12, "Ge": 2.12, "S": -1.92}}, "run_times": ["r²SCAN+rVV10 relaxation, perturbation theory with a field and Allen–Feldman sums in our DFT code, 5 runs (97 to 103 atoms): 587 to 750 s each on 16 vCPUs (AMD EPYC).", "r²SCAN+rVV10 relaxation, perturbation theory and Allen–Feldman sums in our DFT code, 2 runs (97 to 103 atoms): 668 to 763 s each on 16 vCPUs (AMD EPYC, Intel Xeon)."]}